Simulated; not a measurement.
{"formula": "BaAg4Te3", "space_group": "P4/mmm", "property": "Bader charges", "method": {"name": "r²SCAN+rVV10, with Bader's analysis of the density", "program": "our DFT code", "known_error": "In our tests on over 100 crystals, our DFT code's and VASP's mean charges of an element differed by 0.01 e in the median, and by about 0.3 e at most, in perchlorates, where our DFT code's match a calculation with all the electrons."}, "notes": ["Sites are numbered by element in the order of the structure's list, and are given only where an element's atoms differ by 0.05 e or more.", "A Bader charge is not an oxidation state: in a salt it's usually smaller, and in an alloy it also counts how the atoms share the space.", "Our own script averages the atoms' charges, and gives any maximum of the density on a bond between two like atoms of a non-metal or metalloid to those atoms.", "The values leave out spin–orbit coupling.", "The remaining notes are on the crystal's structure and ground state.", "r²SCAN+rVV10 puts Cu's and Ag's filled d levels too high, so such a compound's gap is typically 0.6 to 1.1 eV too narrow, and can close.", "With spin–orbit coupling a gap in r²SCAN+rVV10 is usually too narrow, so it needn't be nearer the real one than the gap without."], "structure": {"cell": {"a": 4.399, "c": 11.216}, "sites": [["Ag", "4i", 0, 0.5, 0.3331], ["Ba", "1a", 0, 0, 0], ["Te", "1b", 0, 0, 0.5], ["Te", "2h", 0.5, 0.5, 0.1671]], "relaxed_in": "r²SCAN+rVV10", "starting_structure": "a calculated one from the Alexandria database"}, "values": {"mean_charges_e": {"Ag": 0.17, "Ba": 1.4, "Te": -0.7}, "charges_of_unlike_sites_e": {"Te1": -0.42, "Te2": -0.84}, "mean_basin_volumes_Å3": {"Ag": 21.3, "Ba": 28.9, "Te": 34.3}}, "ground_state": {"method": "r²SCAN+rVV10", "program": "our DFT code", "energy_above_hull_meV_per_atom": 47, "magnetic_order": "none"}, "run_times": {"this_property": ["Our DFT code, r²SCAN+rVV10 single point with Bader charges (8 atoms, 196 k-points): 18 s on 4 vCPUs (AMD EPYC)."]}}